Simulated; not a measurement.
{"material": "amorphous As₁₀In₆Te₇₆Se₈", "nominal_atomic_percent": {"As": 10.0, "In": 6.0, "Se": 8.0, "Te": 76.0}, "how_its_cells_were_made": "A learned potential (a NEP) cooled 6 melts of about 100 atoms (starting temperature 1200 K) at 0.7 K/ps, under 0.3 GPa, and another, PET-MAD, annealed them. VASP, in r²SCAN+rVV10 without spin, then relaxed each glass's atoms and volume at 0 K. The melts were cooled under a load, which was chosen to bring six trial glasses near their measured densities. So fast a quench leaves more disorder than a real glass has, and the composition may really crystallise or unmix.", "cell": "Number 5 of 6. One cell's values scatter about the glass's.", "atoms_in_the_cell": {"As": 10, "In": 6, "Se": 8, "Te": 76}, "structure": {"method": "A learned potential's quench, last relaxed in r²SCAN+rVV10 by our DFT code.", "cubic_cell_side_angstrom": 15.087, "positions_angstrom": {"As": [[13.6, 12.92, 0.03], [3.11, 10.28, 7.36], [2.42, 0.07, 8.68], [6.34, 7.59, 3.97], [10.25, 11.08, 14.18], [5.37, 8.94, 12.77], [0.13, 5.3, 11.53], [9.11, 14.61, 10.09], [9.56, 13.0, 7.5], [0.97, 12.35, 14.93]], "In": [[10.32, 3.66, 10.28], [12.1, 6.72, 10.46], [4.84, 14.05, 11.18], [7.78, 11.25, 10.37], [11.29, 0.56, 12.8], [8.5, 3.22, 14.01]], "Se": [[10.86, 3.17, 12.85], [9.57, 6.19, 10.14], [2.75, 13.16, 9.88], [6.84, 13.62, 9.49], [12.18, 0.13, 10.37], [13.23, 6.08, 12.74], [13.19, 8.77, 9.24], [8.9, 1.76, 9.15]], "Te": [[5.44, 11.11, 6.55], [13.47, 14.83, 3.23], [8.29, 8.51, 1.12], [3.0, 10.99, 2.9], [0.45, 14.33, 7.17], [14.26, 13.91, 11.13], [6.76, 4.41, 1.78], [14.23, 9.05, 5.02], [3.33, 3.93, 3.92], [12.66, 11.46, 13.17], [6.56, 8.8, 9.84], [13.02, 11.47, 5.84], [14.34, 12.39, 8.79], [4.79, 1.74, 11.57], [6.09, 3.73, 4.55], [6.36, 7.98, 6.6], [0.49, 7.93, 9.16], [4.78, 7.15, 0.91], [8.85, 1.8, 1.47], [4.36, 13.73, 6.27], [7.51, 5.82, 13.51], [2.78, 4.1, 7.19], [10.64, 9.99, 1.47], [3.64, 9.4, 14.81], [2.85, 1.21, 4.37], [12.96, 4.16, 9.24], [13.7, 0.27, 14.21], [11.3, 14.16, 5.81], [4.55, 5.99, 10.28], [11.89, 2.54, 1.66], [14.86, 8.76, 12.77], [10.45, 11.41, 9.43], [0.38, 6.17, 6.9], [9.09, 5.66, 3.2], [6.81, 9.99, 3.04], [3.76, 7.43, 3.58], [5.99, 14.72, 2.76], [9.52, 3.42, 4.83], [14.08, 4.45, 4.43], [9.49, 5.02, 7.13], [4.53, 5.01, 13.05], [0.34, 7.19, 1.95], [1.25, 13.35, 2.54], [14.43, 2.16, 6.04], [14.78, 2.91, 2.14], [6.96, 11.09, 13.18], [2.64, 0.5, 1.51], [1.45, 10.94, 12.26], [5.35, 2.71, 7.51], [4.66, 12.85, 13.68], [11.94, 1.55, 7.04], [8.87, 11.33, 5.5], [10.18, 6.87, 14.03], [9.83, 8.9, 6.39], [2.05, 14.44, 13.81], [11.59, 7.89, 4.51], [13.82, 8.84, 0.39], [6.59, 4.63, 9.09], [4.5, 3.04, 0.29], [1.89, 6.78, 13.02], [0.78, 4.92, 0.38], [11.29, 5.22, 1.37], [6.82, 14.6, 5.4], [4.01, 9.81, 10.73], [3.62, 7.7, 6.9], [2.44, 3.79, 9.94], [13.14, 12.12, 3.08], [1.58, 10.95, 5.26], [10.12, 14.35, 1.54], [12.25, 5.77, 6.95], [7.65, 13.03, 1.39], [6.3, 1.34, 13.9], [0.26, 2.86, 12.68], [10.06, 9.11, 12.36], [8.74, 14.49, 12.74], [0.51, 1.62, 10.05]]}}, "density": {"method": "The volume that VASP's r²SCAN+rVV10 gave after the learned potential's quench.", "known_error": "It was about 4% under the measured density in 32 chalcogenide glasses and films.", "g_per_cm3": 5.69}, "thermal_conductivity": {"method": "Calculated by the harmonic theory of Allen and Feldman, in r²SCAN+rVV10 without spin, by our plane-wave PAW DFT code. That relaxed the cell's atoms again at its volume, to 0.003 eV/Å, and found its force constants by perturbation theory, at 300 eV and Γ. They were interpolated to 4×4×4 wavevectors. The long-ranged forces of the Born charges are left out in this cell, where the filled and empty levels at that k-point, which may be a defect's, lie within 0.5 eV, and the levels there are smeared by 0.05 eV. A mode's diffusivity sums its couplings to the others by the heat flux, and we gave that sum's delta function a Gaussian's standard deviation of 0.27 meV, which is four spacings of the lower half of the modes. The modes have Bose–Einstein statistics, and the structure is frozen at every temperature. Anharmonicity, the long free paths of sound waves, any electrons' heat and a film's interfaces are left out.", "known_error": "It usually reads low, and it failed its check on changes. For about 35 chalcogenide glasses and films at room temperature, it gave a median of about 0.75 of the measured value, and 0.6 to 1.15 for eight in ten. Most bulk selenides read about 0.7, as did Ge₂Sb₂Te₅, the best-measured film, while one laboratory's films and two Te-rich glasses mostly read high. It followed the changes among bulk Ge–Ga–Se glasses, but among like tellurides it did worse than assuming none. Other temperatures are unchecked, and many such glasses soften or crystallise below 600 K.", "at_300_k_w_per_m_k": 0.132, "along_x_y_and_z_at_300_k_w_per_m_k": [0.142, 0.129, 0.124], "by_temperature_w_per_m_k": {"100 K": 0.125, "150 K": 0.129, "200 K": 0.13, "250 K": 0.131, "300 K": 0.132, "400 K": 0.132, "500 K": 0.132, "600 K": 0.132}}, "run_times": ["r²SCAN+rVV10 relaxation, perturbation theory and Allen–Feldman sums in our DFT code (100 atoms): 2,342 s on 16 vCPUs (AMD EPYC)."]}